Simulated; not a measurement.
{"formula": "Sr3AlP3", "space_group": "Pnma", "property": "spin–orbit splittings at the band edges", "method": {"name": "r²SCAN with spin–orbit coupling", "program": "dft", "known_error": "In our tests on 11 semiconductors with no atom heavier than tellurium, r²SCAN's split-off energies were typically 5% under the measured ones (in Carrier and Wei, arXiv:cond-mat/0403409), while its gaps are usually too narrow, and its spin splittings have had only one test against measurement (Sakano et al., arXiv:1205.3005)."}, "notes": ["The bands, and so the gap, were made self-consistent with spin–orbit coupling, with no atom moved.", "The crystal has an inversion, which with time reversal keeps every level twofold, so no band's spins are split."], "caution": "The crystal's structure or ground state is in some doubt; see the notes after the results.", "values": {"r²SCAN_gap_without_the_coupling_eV": 1.06, "r²SCAN_gap_with_the_coupling_eV": 1.05, "valence_top_at": "Γ", "conduction_bottom_at": "Γ", "valence_spin_splitting_meV": 0, "valence_spin_splitting_coefficient_α_eV_Å": 0, "conduction_spin_splitting_meV": 0, "conduction_spin_splitting_coefficient_α_eV_Å": 0}, "structure": {"cell": {"a": 12.731, "b": 4.245, "c": 13.507}, "sites": [["Sr", "4c", 0.0798, 0.25, 0.1038], ["Sr", "4c", 0.276, 0.25, 0.2953], ["Sr", "4c", 0.3635, 0.25, -0.0005], ["Al", "4c", 0.0565, 0.25, 0.7049], ["P", "4c", 0.0375, 0.25, 0.3446], ["P", "4c", 0.0887, 0.25, 0.8794], ["P", "4c", 0.2293, 0.25, 0.6286]], "relaxed_in": "r²SCAN+rVV10", "starting_structure": "a guess, made by putting other elements into another crystal's structure, and relaxing or resizing it with learned potentials"}, "ground_state": {"method": "r²SCAN+rVV10", "program": "dft", "energy_above_hull_meV_per_atom": 17, "magnetic_order": "none"}, "notes_on_the_results": {"notes": ["Without the coupling, neither edge is a threefold level that lies clear of the other bands, so no split-off energy is given.", "The remaining notes are on the crystal's structure and ground state.", "The crystal lies 17 meV per atom above another structure of this formula, one built by analogy with a form of Sr₃GaP₃, in space group Cmce.", "At its size, the gap in r²SCAN+rVV10 is typically 20 to 40% too narrow, by our tests, and can be under half the real one."]}, "run_times": {"this_property": ["r²SCAN single point (28 atoms, 12 k-points): 16 s on 4 vCPUs (AMD EPYC).", "r²SCAN single point (28 atoms, 48 k-points): 10 s on 16 vCPUs (AMD EPYC).", "r²SCAN single point with band energies (28 atoms, 12 k-points, bands at 45 k-points): 14 s on 16 vCPUs (AMD EPYC).", "r²SCAN single point with band energies (28 atoms, 12 k-points, bands at 4 k-points): 19 s on 4 vCPUs (AMD EPYC).", "r²SCAN+SOC single point with band energies (28 atoms, 12 k-points, with a search for the band edges over many further k-points): 36 s on 16 vCPUs (AMD EPYC).", "Together these used 18 vCPU-minutes."]}}